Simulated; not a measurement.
{"material": "amorphous Hf₆₀Al₄₀ oxynitride with 50% N", "nominal_atomic_percent": {"Al": 16.39, "Hf": 24.59, "N": 29.51, "O": 29.51}, "how_its_cells_were_made": "The learned potential PET-MAD-S 1.6 cooled 6 melts of about 100 atoms (starting temperature 4100 to 4500 K) at 91 to 99 K/ps, with its pressure corrected to DFT's, to 45% of their starting temperature, and then to 300 K in a few ps. VASP, in r²SCAN+rVV10 without spin, then relaxed each glass's atoms and volume at 0 K. Springs kept the hot anions from pairing. So fast a quench leaves more disorder than a real glass has, and the composition may really crystallise or unmix.", "cell": "Number 2 of 6. One cell's values scatter about the glass's.", "atoms_in_the_cell": {"Al": 17, "Hf": 24, "N": 29, "O": 30}, "structure": {"method": "A learned potential's quench, last relaxed in r²SCAN+rVV10 by our DFT code.", "cubic_cell_side_angstrom": 10.556, "positions_angstrom": {"Al": [[7.32, 7.83, 6.27], [3.37, 10.43, 1.14], [2.88, 6.3, 6.14], [1.97, 5.13, 3.35], [1.75, 4.49, 9.48], [9.8, 0.44, 2.83], [3.34, 1.94, 9.49], [5.41, 9.28, 10.18], [1.01, 8.22, 2.16], [2.23, 8.8, 7.02], [4.47, 2.93, 3.65], [5.5, 9.33, 4.06], [6.12, 6.83, 1.4], [8.24, 6.51, 3.78], [5.02, 8.96, 7.18], [4.1, 1.22, 6.54], [10.3, 9.09, 4.7]], "Hf": [[2.79, 7.26, 10.47], [9.83, 2.97, 4.37], [7.88, 4.78, 9.31], [0.68, 10.37, 9.93], [10.28, 5.91, 5.8], [6.65, 1.48, 8.67], [10.16, 5.46, 0.83], [9.22, 2.21, 0.2], [10.51, 7.37, 8.59], [8.47, 8.31, 1.01], [5.45, 6.48, 9.18], [3.71, 7.53, 2.9], [4.45, 4.15, 0.67], [4.76, 3.77, 7.8], [2.06, 3.23, 6.03], [10.14, 3.18, 7.9], [10.17, 0.35, 6.74], [7.94, 9.14, 8.59], [2.22, 0.24, 4.06], [7.48, 4.07, 2.4], [6.8, 0.94, 1.93], [7.3, 0.66, 5.59], [7.23, 4.39, 5.77], [1.83, 2.61, 1.83]], "N": [[9.15, 0.06, 4.83], [1.13, 6.14, 9.99], [5.68, 7.98, 2.84], [7.85, 6.4, 2.04], [4.22, 6.37, 1.08], [10.51, 1.16, 8.75], [2.56, 8.77, 1.27], [1.2, 6.9, 6.8], [5.76, 2.05, 6.84], [1.09, 9.73, 5.89], [0.56, 9.62, 3.15], [0.23, 2.22, 6.17], [9.56, 9.04, 9.86], [5.08, 2.64, 9.58], [6.24, 9.28, 5.74], [8.49, 2.11, 2.53], [2.59, 3.24, 10.55], [3.38, 1.92, 4.99], [3.26, 3.93, 2.64], [8.1, 0.33, 7.49], [0.94, 4.52, 4.82], [8.96, 8.03, 7.22], [6.72, 8.05, 10.46], [8.66, 4.71, 4.09], [8.54, 4.07, 0.68], [3.02, 1.07, 2.39], [6.25, 5.24, 0.06], [6.33, 5.03, 7.79], [9.12, 4.83, 7.11]], "O": [[7.55, 1.0, 10.55], [3.11, 2.17, 7.72], [1.37, 4.09, 7.8], [3.67, 10.14, 7.01], [1.74, 6.63, 2.42], [6.32, 7.77, 7.78], [1.52, 8.8, 8.74], [0.61, 1.7, 3.45], [3.66, 9.31, 4.04], [8.26, 2.81, 8.87], [7.19, 6.46, 5.23], [0.55, 4.25, 2.19], [10.2, 7.43, 1.45], [0.01, 3.75, 9.91], [5.85, 10.12, 8.69], [3.73, 7.7, 6.82], [6.08, 0.46, 3.75], [5.14, 10.4, 0.92], [2.75, 0.41, 10.1], [3.53, 4.67, 6.43], [4.21, 8.23, 9.39], [9.04, 6.34, 9.74], [8.15, 2.59, 5.52], [5.89, 3.87, 4.3], [3.13, 6.29, 4.39], [0.1, 0.98, 1.03], [9.63, 7.43, 4.46], [5.72, 2.82, 1.97], [3.75, 5.25, 9.16], [8.35, 9.99, 2.09]]}}, "density": {"method": "The volume that VASP's r²SCAN+rVV10 gave after the learned potential's quench.", "known_error": "It was 4% from the measured density (root mean square) in 45 oxide glasses and dense films.", "g_per_cm3": 7.95}, "thermal_conductivity": {"method": "Calculated by the harmonic theory of Allen and Feldman, in r²SCAN+rVV10 without spin, by our plane-wave PAW DFT code. That relaxed the cell's atoms again at its volume, to 0.003 eV/Å, and found its force constants by perturbation theory, at 500 eV and Γ. They were interpolated to 4×4×4 wavevectors, with the long-ranged forces of the Born charges. A mode's diffusivity sums its couplings to the others by the heat flux, and we gave that sum's delta function a Gaussian's standard deviation of 1.3 meV, which is four spacings of the lower half of the modes. The modes have Bose–Einstein statistics, and the structure is frozen at every temperature. Anharmonicity, the long free paths of sound waves, any electrons' heat and a film's interfaces are left out.", "known_error": "It usually reads low, and it failed its check on films. For about 55 bulk oxide glasses at room temperature, it gave a median 0.8 of the measured value, and 0.65 to 1.1 for eight in ten. About a quarter of those were measured as diffusivities, which we multiplied by our own heat capacities. For 19 oxide and nitride films the median was 0.8 too, but that range was 0.5 to 1.6, and it predicted the changes between one laboratory's films no better than assuming none. In–Zn and In–Ga–Zn oxides read 0.45 to 0.75, and no oxide of Hf or Zr could be checked. Other temperatures are nearly unchecked, and the cold values can be much lower still, as Si₃N₄'s was at 100 K.", "at_300_k_w_per_m_k": 0.794, "along_x_y_and_z_at_300_k_w_per_m_k": [0.757, 0.831, 0.793], "by_temperature_w_per_m_k": {"100 K": 0.341, "150 K": 0.495, "200 K": 0.623, "250 K": 0.721, "300 K": 0.794, "400 K": 0.889, "500 K": 0.943, "600 K": 0.977}}, "dielectric_response": {"method": "Perturbation theory in r²SCAN+rVV10 by our DFT code, on a shifted 2×2×2 mesh, with the ions' part from the harmonic modes at Γ. One soft mode can dominate that part in a cell.", "known_error": "These weren't themselves checked against measurements. In 356 oxide cells both constants were a median 2% above those of a method in VASP, whose static constant erred by about 25% against measured oxides. That one was 1.6 to 1.8 times too high for five of nine films with much La or Zr, and only 0.4 to 0.6 of the four highest measured constants, those of Nb₂O₅, SrTa₂O₆, LaLuO₃ and a bismuth borate.", "electronic_dielectric_constant": 5.21, "static_dielectric_constant": 22.5, "mean_born_charges_e": {"Al": 2.94, "Hf": 4.66, "N": -2.99, "O": -2.51}}, "run_times": ["r²SCAN+rVV10 relaxation, perturbation theory with a field and Allen–Feldman sums in our DFT code (100 atoms): 585 s on 16 vCPUs (AMD EPYC)."]}